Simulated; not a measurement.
{"formula": "RbTbTe4", "space_group": "P4/nbm", "property": "effective masses", "method": {"name": "r²SCAN+rVV10 without spin–orbit coupling or phonons, as the bare bands' conductivity masses, averaged over each edge's carriers at 300 K", "program": "Our DFT code and BoltzTraP2 26.3.1"}, "notes": ["A carrier's mass is the harmonic mean over directions.", "The distance to the next band is the least at one k-point, among the states within 0.1 eV of the edge.", "Spin–orbit coupling on its heavy atoms can change the masses markedly.", "Real 4f levels, which are left out, can lie within the gap, and then take the place of a band edge.", "Coordinates of k are in the reciprocal axes of the conventional cell.", "The remaining notes are on the crystal's structure and ground state.", "Tb is calculated as trivalent, with its 4f electrons held in the core, so their moment and levels are left out. Its PAW file is pslibrary's, regenerated with an added f projector that was set by agreement with VASP.", "Without spin–orbit coupling, a narrow gap in r²SCAN+rVV10 of a compound of Sb, Te, Hg or Tl can be too wide as well as too narrow.", "The ground state's values with spin–orbit coupling are our DFT code's without it, plus the changes that VASP finds in r²SCAN, since our DFT code can't add it with our PAW files that hold 4f electrons in the core."], "caution": "Some of these results are doubtful; see the notes after them.", "values": {"electron_mass_mₑ": 0.59, "electron_masses_by_direction_mₑ": {"in the ab plane": 0.4, "along c": 5.5}, "electron_density_of_states_mass_mₑ": 2.5, "effective_density_of_conduction_states_at_300_K_per_cm3": 9.9e+19, "conduction_bottom_at": "near k = (0.29, 0.29, 0)", "distance_to_the_next_conduction_band_eV": 0.2, "hole_mass_mₑ": 0.39, "hole_masses_by_direction_mₑ": {"in the ab plane": 0.26, "along c": 39}, "hole_density_of_states_mass_mₑ": 0.89, "effective_density_of_valence_states_at_300_K_per_cm3": 2.1e+19, "valence_top_at": "Γ", "distance_to_the_next_valence_band_eV": 0.76}, "structure": {"origin_choice": 2, "cell": {"a": 6.849, "c": 8.967}, "sites": [["Rb", "2a", 0.25, 0.25, 0], ["Tb", "2b", 0.25, 0.25, 0.5], ["Te", "8m", 0.1055, 0.8945, 0.2963]], "relaxed_in": "r²SCAN+rVV10", "starting_structure": "a calculated one, made by putting other elements into a structure from the Materials Project or the Crystallography Open Database and relaxing it with the learned potential PET-OMat"}, "ground_state": {"method": "r²SCAN+rVV10", "program": "our DFT code", "energy_above_hull_meV_per_atom": 0, "magnetic_order_without_4f_moments": "none"}, "notes_on_the_results": {"notes": ["The gap of these bands, 0.35 eV, is well under HSE06's with spin–orbit coupling, 0.64, so a light band's mass is probably too light."], "on_the_method": {"known_error": "These bands' gap is far from HSE06's, which our tests don't cover, and a light band's mass can then be off by a factor of two or more."}}, "run_times": {"this_property": ["Our DFT code, r²SCAN+rVV10 single point with band energies, 6 runs (12 atoms, 64 k-points): from 12 s (bands at 243 k-points) to 54 s (bands at 320 k-points) on 16 vCPUs, summing to 2.5 min.", "Our DFT code, r²SCAN+rVV10 single point with band energies (12 atoms, 64 k-points, bands at 1 k-point): 27 s on 4 vCPUs (Intel Xeon).", "BoltzTraP2, band interpolation and Boltzmann transport (12 atoms, 5 bands, 624 irreducible k-points): 10 s on 4 vCPUs (Intel Xeon).", "Together these used 42 vCPU-minutes."]}}